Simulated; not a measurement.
{"formula": "Ba2YInS5", "space_group": "Cmc2_1", "property": "Seebeck coefficient against doping and temperature", "of": {"carriers": "holes"}, "method": {"name": "Boltzmann equation at a constant relaxation time, on r²SCAN's bands with spin–orbit coupling and without rVV10", "program": "The DFT code and BoltzTraP2 26.3.1", "known_error": "In our only tests with gaps over 1 eV in r²SCAN, on three oxides and TiCoSb, whose gaps reach 2.2 eV, it fell short of all 14 measured coefficients, typically by a third. Our checks add no k-points between the lines that a note describes, so a value can occasionally be off by several times what they show, above all where many bands cross near an edge, as in a supercell."}, "notes": ["Each mass is that of one parabolic band with as many holes and the same conductivity or Seebeck coefficient.", "The values without an axis are for grains of all orientations side by side.", "While one sign of carrier conducts, the coefficient depends on how the relaxation time changes with energy, and not on its length. The second set of values has scattering in proportion to the density of states, which in doped crystals missed measurements by more, nearly always falling short, and sometimes had the wrong sign.", "Doping only moves the Fermi level in the static crystal's bands, which is crude at 10²¹ per cm³. Phonon drag and polarons are left out, and whether the crystal can be so doped or so heated isn't calculated.", "The remaining notes are on the crystal's structure and ground state.", "The gap in r²SCAN+rVV10 is typically 20 to 30% too narrow, by our tests."], "caution": "Some of these results are doubtful; see the notes after them.", "structure": {"cell": {"a": 4.12, "b": 17.97, "c": 12.887}, "sites": [["Ba", "4a", 0, 0.115, 0], ["Ba", "4a", 0, 0.1343, 0.3705], ["Y", "4a", 0, 0.2121, 0.6645], ["In", "4a", 0, 0.4518, 0.2411], ["S", "4a", 0, 0.0508, 0.6323], ["S", "4a", 0, 0.2893, 0.0269], ["S", "4a", 0, 0.3154, 0.3087], ["S", "4a", 0, 0.3581, 0.6821], ["S", "4a", 0, 0.4944, 0.9116]], "relaxed_in": "r²SCAN+rVV10", "starting_structure": "a calculated one from the Alexandria database"}, "values": {"net_doping_per_cm3": [1e+18, 1e+19, 1e+20, 1e+21], "seebeck_coefficient_microvolt_per_K": {"300 K": [540, 344, 171, 73], "600 K": [672, 475, 284, 131], "900 K": [744, 546, 351, 174]}, "seebeck_coefficient_with_scattering_by_density_of_states_microvolt_per_K": {"300 K": [461, 266, 91, 6], "600 K": [574, 376, 186, 43], "900 K": [647, 449, 254, 87]}, "seebeck_coefficient_by_axis_microvolt_per_K": {"a": {"300 K": [584, 388, 216, 108], "600 K": [738, 540, 348, 182], "900 K": [805, 607, 410, 223]}, "b": {"300 K": [526, 330, 154, 50], "600 K": [638, 440, 248, 82], "900 K": [694, 496, 299, 113]}, "c": {"300 K": [556, 361, 184, 78], "600 K": [688, 490, 299, 145], "900 K": [758, 560, 364, null]}}, "conductivity_over_relaxation_time_1e18_per_ohm_m_s": {"300 K": [0.02, 0.2, 1.7, 10], "600 K": [0.013, 0.13, 1.2, 9.0], "900 K": [0.0094, 0.093, 0.91, 7.6]}, "conductivity_over_relaxation_time_by_axis_1e18_per_ohm_m_s": {"a": {"300 K": [0.0095, 0.095, 0.93, 9.5], "600 K": [0.0094, 0.094, 0.94, 9.5], "900 K": [0.0093, 0.093, 0.93, 9.2]}, "b": {"300 K": [0.041, 0.4, 3.3, 16], "600 K": [0.022, 0.21, 2.0, 12], "900 K": [0.013, 0.13, 1.2, 8.4]}, "c": {"300 K": [0.011, 0.11, 0.98, 6.3], "600 K": [0.0077, 0.076, 0.73, 5.9], "900 K": [0.006, 0.06, 0.59, null]}}, "fermi_level_below_the_valence_band_top_eV": {"300 K": [-0.1, -0.04, 0.03, 0.15], "600 K": [-0.27, -0.15, -0.03, 0.12], "900 K": [-0.48, -0.3, -0.12, 0.08]}, "conductivity_mass_in_electron_masses": {"300 K": [1.4, 1.4, 1.6, 2.7], "600 K": [2.2, 2.2, 2.3, 3.1], "900 K": [3.0, 3.0, 3.1, 3.7]}, "seebeck_mass_in_electron_masses": {"300 K": [1.4, 1.4, 1.6, 2.5], "600 K": [2.0, 2.0, 2.1, 2.5], "900 K": [2.3, 2.3, 2.4, 2.5]}, "highest_power_factor_over_relaxation_time_1e10_W_per_m_K2_s": {"300 K": 5.7, "600 K": 16, "900 K": 23}, "doping_at_that_power_factor_per_cm3": {"300 K": 7e+20, "600 K": 8e+20, "900 K": 1e+21}, "seebeck_coefficient_at_that_power_factor_microvolt_per_K": {"300 K": 85, "600 K": 142, "900 K": 174}, "with_a_coefficient_of_at_least_100_microvolt_per_K": {"highest_power_factor_over_relaxation_time_1e10_W_per_m_K2_s": {"300 K": 5.6}, "doping_at_that_power_factor_per_cm3": {"300 K": 4e+20}, "seebeck_coefficient_at_that_power_factor_microvolt_per_K": {"300 K": 100}}, "gap_of_these_bands_eV": 2.14}, "ground_state": {"method": "r²SCAN+rVV10", "program": "dft", "energy_above_hull_meV_per_atom": 5, "magnetic_order": "none"}, "notes_on_the_results": {"notes": ["The bands have a gap of 2.14 eV, against a gap of 2.16 eV without spin–orbit coupling.", "The sums count the calculated bands' states within 1.2 eV of the band edges, with BoltzTraP2's limit on the Fermi function's argument (fd._FD_XMAX) set to 60. For the second set, our script finds the mean squared velocity at each energy in bins of 0.005 meV, on up to eight randomly shifted k-meshes.", "BoltzTraP2 interpolated the bands from 203 k-points that symmetry leaves distinct, and misses further points near the edges by about 1 meV. The crystal's lattice planes lie up to 12.9 Å apart, so each k-point near a band edge was put on a line of 12 across the zone, at right angles to those planes. As a check, the sums were repeated with lines of half as many, and with a Fourier series that is smoother from one line to the next, each time with other random shifts. That changes the given tables of Seebeck coefficients and conductivities by 5% or less, with a coefficient's size taken as at least 86 μV/K and at most 500. Any that it changes by over 5%, or doesn't give, is null, as is an axis's coefficient wherever its conductivity is. So is any mass or power factor that rests on one, or itself changes by over 10%, or whose best doping isn't settled.", "The highest power factor is sought among the dopings of 10¹⁷ to 10²¹ per cm³ that give the coefficient the carriers' own sign, and leave the Fermi level within 0.5 eV of the gap. At 900 K it is still rising at one of those limits. At 300 K its coefficient is under 100 μV/K in size, so the carriers' own conduction of heat would leave a poor thermoelectric."]}, "run_times": {"this_property": ["r²SCAN single point (18 atoms, 20 k-points): 20 s on 4 vCPUs (AMD EPYC).", "r²SCAN single point (18 atoms, 120 k-points): 22 s on 16 vCPUs (AMD EPYC).", "r²SCAN single point with band energies (18 atoms, 20 k-points, bands at 48 k-points): 25 s on 16 vCPUs (AMD EPYC).", "r²SCAN single point with band energies (18 atoms, 20 k-points, bands at 4 k-points): 21 s on 4 vCPUs (AMD EPYC).", "r²SCAN+SOC single point with band energies, 3 runs (18 atoms, 20 k-points): from 66 s (bands at 33 k-points) to 76 s (bands at 58 k-points) on 16 vCPUs (Intel Xeon), summing to 3.6 min.", "r²SCAN+SOC single point with band energies (18 atoms, 20 k-points, bands at 118 k-points): 1.9 min on 16 vCPUs (Intel Xeon).", "BoltzTraP2, band interpolation and Boltzmann transport, 3 runs (18 atoms, 38 bands): from 23 s (203 irreducible k-points) to 26 s (152 irreducible k-points) on 4 vCPUs (Intel Xeon), summing to 73 s.", "Together these used 1.8 vCPU-hours."]}}